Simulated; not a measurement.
{"formula": "AgTaF6", "space_group": "P-31c", "property": "Seebeck coefficient against doping and temperature", "of": {"carriers": "electrons"}, "method": {"name": "Boltzmann equation at a constant relaxation time, on r²SCAN's bands with spin–orbit coupling", "program": "The DFT code and BoltzTraP2 26.3.1", "known_error": "In our only tests with gaps over 1 eV in r²SCAN, on three oxides and TiCoSb, whose gaps reach 2.2 eV, it fell short of all 14 measured coefficients, typically by a third. Our checks add no k-points between the lines that a note describes, so a value can occasionally be off by several times what they show, above all where many bands cross near an edge, as in a supercell."}, "notes": ["Each mass is that of one parabolic band with as many electrons and the same conductivity or Seebeck coefficient.", "The values without an axis are for grains of all orientations side by side.", "While one sign of carrier conducts, the coefficient depends on how the relaxation time changes with energy, and not on its length. The second set of values has scattering in proportion to the density of states, which in doped crystals missed measurements by more, nearly always falling short, and sometimes had the wrong sign.", "Doping only moves the Fermi level in the static crystal's bands, which is crude at 10²¹ per cm³. Phonon drag and polarons are left out, and whether the crystal can be so doped or so heated isn't calculated.", "The remaining notes are on the crystal's structure and ground state.", "r²SCAN puts Cu's and Ag's filled d levels too high, so such a compound's gap is typically 1 to 2 eV too narrow, and can close.", "With spin–orbit coupling a gap in r²SCAN is usually too narrow, so it needn't be nearer the real one than the gap without."], "caution": "Some of these results are doubtful; see the notes after them.", "values": {"net_doping_per_cm3": [1e+18, 1e+19, 1e+20, 1e+21], "seebeck_coefficient_microvolt_per_K": {"300 K": [-742, -544, -346, -151], "600 K": [-802, -604, -406, -207], "900 K": [-833, -634, -436, -236]}, "seebeck_coefficient_with_scattering_by_density_of_states_microvolt_per_K": {"300 K": [-702, -504, -307, -122], "600 K": [-777, -579, -380, -183], "900 K": [-819, -620, -422, -223]}, "seebeck_coefficient_by_axis_microvolt_per_K": {"a": {"300 K": [-749, -551, -353, -161], "600 K": [-810, -611, -413, -214], "900 K": [-838, -640, -441, -242]}, "c": {"300 K": [-732, -534, -335, -136], "600 K": [-791, -592, -394, -194], "900 K": [-823, -625, -426, -227]}}, "conductivity_over_relaxation_time_1e18_per_ohm_m_s": {"300 K": [0.0035, 0.035, 0.34, 2.9], "600 K": [0.0017, 0.017, 0.17, 1.5], "900 K": [0.001, 0.01, 0.1, 0.96]}, "conductivity_over_relaxation_time_by_axis_1e18_per_ohm_m_s": {"a": {"300 K": [0.003, 0.03, 0.29, 2.5], "600 K": [0.0016, 0.016, 0.16, 1.4], "900 K": [0.00099, 0.0099, 0.099, 0.92]}, "c": {"300 K": [0.0044, 0.044, 0.43, 3.5], "600 K": [0.002, 0.02, 0.2, 1.7], "900 K": [0.0011, 0.011, 0.11, 1.0]}}, "fermi_level_above_the_conduction_band_bottom_eV": {"300 K": [-0.17, -0.11, -0.05, 0.01], "600 K": [-0.41, -0.29, -0.17, -0.04], "900 K": [-0.66, -0.48, -0.3, -0.12]}, "conductivity_mass_in_electron_masses": {"300 K": [8.1, 8.1, 8.3, 9.9], "600 K": [16, 16, 16, 18], "900 K": [27, 27, 27, 29]}, "seebeck_mass_in_electron_masses": {"300 K": [6.9, 6.8, 6.8, 6.2], "600 K": [5.5, 5.5, 5.4, 5.1], "900 K": [4.6, 4.6, 4.6, 4.4]}, "highest_power_factor_over_relaxation_time_1e10_W_per_m_K2_s": {"300 K": 6.9, "600 K": 6.6, "900 K": 5.3}, "doping_at_that_power_factor_per_cm3": {"300 K": 6e+20, "600 K": 1e+21, "900 K": 1e+21}, "seebeck_coefficient_at_that_power_factor_microvolt_per_K": {"300 K": -189, "600 K": -207, "900 K": -236}, "gap_of_these_bands_eV": 3.69}, "structure": {"cell": {"a": 5.284, "c": 10.812}, "sites": [["Ag", "2c", "1/3", "2/3", 0.25], ["Ta", "2b", 0, 0, 0], ["F", "12i", 0.0047, 0.2957, 0.103]], "relaxed_in": "r²SCAN", "starting_structure": "a calculated one from the Alexandria database"}, "ground_state": {"method": "r²SCAN", "program": "dft", "energy_above_hull_meV_per_atom": 6, "magnetic_order": "none"}, "notes_on_the_results": {"notes": ["The electrons are so heavy that they may hop rather than move in bands, which the calculation assumes.", "The bands have a gap of 3.69 eV, against a gap of 3.87 eV without spin–orbit coupling.", "Within 0.3 eV of their bottom, the conduction bands have minima at M (3 valleys), at Γ (one valley, 0.09 eV higher), at L (3 valleys, 0.09 eV higher), at a point near k = (0.33, 0.33, 0.25) (2 valleys, 0.15 eV higher) and further off at other points. Here k is in the reciprocal axes of the conventional cell. Valleys with a barrier of under 15 meV between them count as one. Where two bands cross, the interpolation can make the crossing look like a valley.", "The sums count the calculated bands' states within 1.2 eV of the band edges, with BoltzTraP2's limit on the Fermi function's argument (fd._FD_XMAX) set to 60. For the second set, our script finds the mean squared velocity at each energy in bins of 0.005 meV, on up to eight randomly shifted k-meshes.", "BoltzTraP2 interpolated the bands from 109 k-points that symmetry leaves distinct, and misses further points near the edges by about 1 meV. The crystal's lattice planes lie up to 10.8 Å apart, so each k-point near a band edge was put on a line of 16 across the zone, at right angles to those planes. As a check, the sums were repeated with lines of half as many, and with a Fourier series that is smoother from one line to the next, each time with other random shifts. That changes the given tables of Seebeck coefficients and conductivities by 4% or less, with a coefficient's size taken as at least 86 μV/K and at most 500.", "The highest power factor is sought among the dopings of 10¹⁷ to 10²¹ per cm³ that give the coefficient the carriers' own sign, and leave the Fermi level within 0.5 eV of the gap. At 600 and 900 K it is still rising at one of those limits.", "The remaining notes are on the crystal's structure and ground state.", "The crystal lies 6 meV per atom above another structure of this formula, a measured one (COD 1509333) in space group P4_2/mcm."]}, "run_times": {"this_property": ["r²SCAN+SOC single point with band energies, 2 runs (16 atoms, 48 k-points): 10 s (bands at 28 k-points) and 12 s (bands at 31 k-points) on 16 vCPUs (AMD EPYC).", "r²SCAN+SOC single point with band energies (16 atoms, 48 k-points, bands at 84 k-points): 3.2 min on 4 vCPUs (Intel Xeon).", "BoltzTraP2, band interpolation and Boltzmann transport, 3 runs (16 atoms, 18 bands): from 11 s (57 irreducible k-points) to 18 s (109 irreducible k-points) on 4 vCPUs (AMD EPYC), summing to 46 s.", "BoltzTraP2, band interpolation and search for valleys (16 atoms, 18 bands, 31 irreducible k-points): 2 s on 4 vCPUs (Intel Xeon).", "Together these used 22 vCPU-minutes."]}}